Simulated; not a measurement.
{"material": "amorphous Si₉₅Zr₅ oxynitride with 80% N", "family": "silicate glasses and oxynitrides", "design": {"base": "Si", "second": "Zr", "second_percent": 5, "third": null, "third_percent": 0, "fourth": null, "fourth_percent": 0, "nitrogen": 80}, "nominal_atomic_percent": {"N": 47.06, "O": 11.76, "Si": 39.12, "Zr": 2.06}, "method": "One cell of this glass, which learned potentials quenched from the melt and DFT then relaxed. One cell's values scatter about the glass's. Springs kept the hot anions from pairing. So fast a quench leaves more disorder than a real glass has, and the composition may really crystallise or unmix. VASP then calculated the cells in r²SCAN+rVV10 at one k-point, without spin. A cell counts as relaxed if no force is over 0.15 eV/Å. A learned potential proposes how the ions follow a strain or a field, and directions in which it slides are pinned. That can leave one cell's modulus a fifth too high. The moduli are Voigt's averages, an upper bound. Neighbours are counted within 1.32 times the cation's usual distance to its three nearest anions, and their means are over the cations. The mean bond length averages each kind of bond's median. The formation energy is from the elements' crystals and molecules, whose runs had their own cutoff and k-meshes, with no correction. The electrons' responses are plain r²SCAN's. The spectrum is of independent electrons on a finer mesh, with the empty bands raised by HSE06's shift. Tauc's line is fitted where α is 30,000 to 200,000 per cm, and no gap is given where it ends well below the cells' lowest transitions. The index is at 633 nm, from ε∞ in a finite field, with that spectrum's dispersion.", "check_against_measurements": {"summary": "Against measurements on dense films and bulk glasses of oxides and oxynitrides, this method's mean error, and its root-mean-square error in a change, were: density 1% low and 5% (45 cases); Young's modulus 18% low and 21% (29 cases); index 1% high and 3% (34 cases); dielectric constant κ 3% low and 37% (76 cases); Tauc gap 13% low and 23% (31 cases, and 1 with no value). Over amorphous materials of all sorts, they were 1% high and 2% for 50 bond lengths, and 1% high and 13% for 53 coordination numbers. No formation energy or thermal conductivity was compared.", "properties": {"density": {"bar": "met", "least_change_taken_as_resolved": "12%"}, "Young's modulus": {"bar": "missed, with an error in a change of 21% (23% among films), against a bar of 11% and 64% for predicting no change", "least_change_taken_as_resolved": "26%"}, "refractive index": {"bar": "missed, with an error in a change of 4.1% among films, against a bar of 3.5% and 19% for predicting no change", "least_change_taken_as_resolved": "7%"}, "dielectric constant κ": {"bar": "missed, with an error in a change of 37% (45% among films), against a bar of 15% and 90% for predicting no change", "least_change_taken_as_resolved": "45%"}, "Tauc gap": {"bar": "missed, with an error in a change of 23%, against a bar of 9% and 39% for predicting no change", "least_change_taken_as_resolved": "26%"}, "mean bond length": {"bar": "missed, with an error in a change of 2.7% among films, against a bar of 2% and 22% for predicting no change", "least_change_taken_as_resolved": "4%"}, "mean coordination number": {"bar": "missed, with an error in a change of 13% (15% among films), against a bar of 10% and 69% for predicting no change", "least_change_taken_as_resolved": "17%"}}}, "atoms_in_the_cell": {"N": 48, "O": 12, "Si": 40, "Zr": 2}, "density_g_per_cm3": 3.115, "youngs_modulus_gpa": 214.771, "mean_coordination": 4.071, "mean_bond_length_angstrom": 1.75, "formation_energy_ev_per_atom": -1.404, "static_dielectric_constant": 9.118, "refractive_index": 1.996, "tauc_gap_ev": 3.863, "bulk_modulus_gpa": 154.657, "shear_modulus_gpa": 84.652, "electronic_dielectric_constant": 3.865, "hse06_gap_between_levels_at_gamma_ev": 3.442, "failures": [], "structure_from_the_learned_potential": {"cubic_cell_side_angstrom": 10.493, "positions_angstrom": {"N": [[6.04, 4.507, 4.316], [4.93, 3.122, 2.198], [1.842, 7.032, 10.322], [2.982, 1.386, 6.073], [3.352, 5.359, 8.454], [4.68, 2.561, 8.354], [2.252, 9.52, 0.683], [7.512, 2.11, 2.834], [5.811, 7.41, 4.251], [4.165, 0.838, 0.716], [8.508, 10.295, 9.458], [8.145, 8.023, 8.1], [6.435, 1.405, 0.3], [8.564, 10.029, 2.223], [8.654, 3.734, 4.92], [6.342, 6.345, 1.883], [2.322, 9.962, 3.491], [7.453, 6.166, 6.263], [1.657, 1.983, 0.181], [6.03, 9.307, 9.963], [6.369, 3.633, 6.68], [5.794, 0.699, 7.123], [0.788, 3.761, 5.718], [10.257, 3.367, 2.656], [10.085, 5.848, 7.574], [1.985, 4.515, 1.474], [0.717, 9.147, 8.779], [3.055, 0.17, 8.695], [4.16, 3.731, 0.06], [8.01, 7.638, 0.382], [4.094, 5.721, 2.53], [4.119, 8.304, 2.265], [10.216, 9.142, 0.75], [10.035, 8.532, 4.723], [3.517, 4.023, 5.942], [1.877, 9.405, 6.231], [2.257, 2.842, 8.098], [4.541, 9.864, 4.914], [0.584, 0.892, 4.853], [7.24, 10.401, 4.778], [9.114, 1.843, 0.604], [1.267, 7.339, 2.446], [9.012, 7.057, 2.576], [10.479, 5.766, 4.556], [3.382, 8.123, 8.264], [9.597, 10.088, 6.773], [5.393, 2.061, 4.706], [5.984, 10.06, 2.462]], "O": [[0.021, 3.734, 9.305], [0.08, 1.26, 8.531], [6.095, 8.469, 6.682], [0.431, 0.833, 2.08], [4.515, 6.798, 10.363], [10.273, 5.761, 0.297], [1.978, 6.255, 6.332], [4.683, 6.285, 6.358], [7.608, 2.31, 8.645], [8.112, 4.5, 1.444], [2.165, 2.242, 2.947], [8.271, 5.423, 9.095]], "Si": [[5.622, 5.907, 3.362], [10.37, 7.204, 3.653], [7.445, 4.496, 5.616], [5.083, 3.518, 5.546], [8.73, 3.012, 1.904], [1.232, 6.075, 1.14], [7.697, 8.706, 9.583], [1.257, 2.949, 1.758], [2.69, 0.528, 0.039], [5.766, 0.52, 5.404], [9.903, 5.205, 9.245], [5.138, 8.945, 3.524], [8.909, 8.455, 1.59], [6.092, 2.878, 3.382], [6.261, 2.289, 7.735], [8.403, 6.405, 7.738], [7.972, 6.191, 1.437], [2.165, 9.252, 7.886], [5.636, 10.407, 0.784], [1.326, 0.863, 3.406], [1.056, 8.62, 10.361], [2.448, 8.755, 2.268], [10.154, 4.026, 4.33], [3.235, 6.837, 9.347], [5.015, 2.334, 0.67], [9.914, 10.265, 8.398], [0.936, 2.434, 9.183], [3.343, 5.537, 6.747], [7.908, 1.384, 9.958], [4.769, 6.927, 1.442], [2.159, 2.922, 6.163], [3.744, 4.312, 1.666], [0.298, 9.887, 5.542], [5.98, 7.069, 5.912], [3.637, 3.777, 8.958], [2.882, 10.301, 5.146], [0.547, 5.483, 6.153], [9.715, 0.271, 1.212], [7.403, 0.341, 3.129], [3.464, 1.515, 7.727]], "Zr": [[5.079, 9.426, 8.188], [8.266, 8.898, 5.926]]}}, "structure_relaxed_by_dft": {"cubic_cell_side_angstrom": 10.497, "positions_angstrom": {"N": [[6.041, 4.504, 4.318], [4.941, 3.124, 2.196], [1.836, 7.032, 10.324], [2.996, 1.387, 6.075], [3.338, 5.355, 8.453], [4.692, 2.568, 8.36], [2.253, 9.519, 0.681], [7.514, 2.114, 2.837], [5.792, 7.409, 4.254], [4.167, 0.833, 0.713], [8.508, 10.296, 9.457], [8.139, 8.022, 8.105], [6.439, 1.403, 0.294], [8.572, 10.045, 2.237], [8.652, 3.729, 4.91], [6.335, 6.345, 1.892], [2.323, 9.965, 3.486], [7.456, 6.166, 6.259], [1.663, 1.979, 0.167], [6.027, 9.299, 9.968], [6.379, 3.63, 6.683], [5.793, 0.701, 7.134], [0.802, 3.779, 5.709], [10.261, 3.376, 2.666], [10.093, 5.863, 7.576], [1.975, 4.51, 1.457], [0.715, 9.153, 8.786], [3.068, 0.159, 8.691], [4.149, 3.721, 0.064], [8.025, 7.646, 0.388], [4.081, 5.712, 2.536], [4.119, 8.305, 2.258], [10.221, 9.171, 0.76], [10.031, 8.544, 4.73], [3.52, 4.027, 5.947], [1.879, 9.416, 6.236], [2.267, 2.832, 8.093], [4.539, 9.865, 4.915], [0.624, 0.896, 4.866], [7.237, 10.4, 4.78], [9.121, 1.849, 0.613], [1.258, 7.35, 2.439], [9.01, 7.074, 2.586], [10.467, 5.779, 4.563], [3.386, 8.126, 8.276], [9.597, 10.091, 6.776], [5.395, 2.058, 4.712], [5.984, 10.065, 2.463]], "O": [[0.032, 3.741, 9.295], [0.08, 1.263, 8.524], [6.11, 8.483, 6.676], [0.444, 0.879, 2.082], [4.503, 6.769, 10.373], [10.271, 5.759, 0.291], [1.99, 6.27, 6.319], [4.701, 6.29, 6.384], [7.627, 2.302, 8.646], [8.121, 4.514, 1.448], [2.184, 2.255, 2.946], [8.269, 5.414, 9.087]], "Si": [[5.604, 5.904, 3.37], [10.374, 7.215, 3.658], [7.446, 4.494, 5.613], [5.083, 3.513, 5.557], [8.731, 3.022, 1.917], [1.229, 6.073, 1.137], [7.696, 8.706, 9.591], [1.247, 2.939, 1.753], [2.693, 0.519, 0.033], [5.762, 0.516, 5.412], [9.909, 5.207, 9.243], [5.137, 8.947, 3.521], [8.917, 8.474, 1.596], [6.091, 2.873, 3.385], [6.272, 2.296, 7.744], [8.405, 6.404, 7.735], [7.966, 6.209, 1.451], [2.164, 9.252, 7.889], [5.635, 10.406, 0.784], [1.35, 0.874, 3.406], [1.051, 8.622, 10.371], [2.448, 8.757, 2.265], [10.157, 4.032, 4.333], [3.228, 6.833, 9.348], [5.02, 2.33, 0.669], [9.917, 10.272, 8.406], [0.942, 2.434, 9.179], [3.35, 5.543, 6.748], [7.92, 1.381, 9.966], [4.762, 6.919, 1.445], [2.161, 2.92, 6.171], [3.737, 4.304, 1.668], [0.309, 9.893, 5.553], [5.985, 7.077, 5.91], [3.636, 3.774, 8.962], [2.883, 10.316, 5.145], [0.554, 5.501, 6.15], [9.727, 0.289, 1.237], [7.4, 0.347, 3.132], [3.485, 1.508, 7.729]], "Zr": [[5.085, 9.416, 8.196], [8.268, 8.912, 5.934]]}}, "run_times": ["melt and quench on the learned potential PET-MAD-S 1.6 (with VASP's single points, to correct its pressure), 6 runs (102 atoms): 6,401 to 6,645 s each on 4 vCPUs (AMD EPYC).", "r²SCAN+rVV10 relaxation in VASP, 6 runs (102 atoms): 211 to 391 s each on 16 vCPUs (AMD EPYC, Intel Xeon).", "r²SCAN response to a field in VASP, 4 runs (102 atoms): 1,022 to 1,393 s each on 16 vCPUs (AMD EPYC).", "r²SCAN+rVV10 force constants in VASP, 4 runs (102 atoms): 564 to 772 s each on 16 vCPUs (AMD EPYC).", "r²SCAN+rVV10 elastic constants in VASP, 6 runs (102 atoms): 580 to 1,043 s each on 16 vCPUs (AMD EPYC).", "HSE06 levels in VASP, 4 runs (102 atoms): 99 to 181 s each on 16 vCPUs (AMD EPYC).", "r²SCAN optical spectrum in VASP, 4 runs (102 atoms): 572 to 1,270 s each on 16 vCPUs (AMD EPYC)."]}